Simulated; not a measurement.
{"material": "amorphous SiO₂/largely crystalline HfO₂ with an oxide layer of 75% P and 25% Nb", "family": "dipole layers between amorphous silica and largely crystalline hafnia", "design": {"dopant": "Nb", "codopant": "P", "share": 75}, "added_cations_1e14_per_cm2": {"Nb": 1.81, "P": 5.44}, "method": "Learned potentials made this structure. NEP89 quenched the two films, and PET-MAD relaxed them, and then, with every mass set to 25 u, melted the middle of the stack at 5000 K, held it at 3200 K for 4.5 ps, cooled it to 1400 K in 9 ps and then to 100 K, and relaxed it. r²SCAN at 500 eV (PAW, Γ point, dipole correction) then relaxed it for up to 12 steps, towards 0.12 eV/Å. Atoms tagged 0 stayed where the potentials put them, and those tagged 2 moved as one body. The undoped stacks' and crystalline oxides' values were calculated beforehand in the DFT code, with the same PAW files. A threshold shift is the vacuum step of a blank, which is the same stack with a layer of HfO₂, less this stack's. Each film's order is measured by the strongest Bragg peak of its outermost 12 cations, which is 1 in a perfect crystal. With only that many atoms, even a glass has a sizeable peak by chance. They are mostly atoms that are held during the melt, so either film can be less ordered nearer the layer. A cell counts only if a chain of bonds to oxygen joins the silica to the hafnia. By our own rule, a bond is within 1.25 times the sum of two covalent radii, or 3.1 Å for Ag, Cd, Hg, Tl, Pb, Bi and Po. This test wasn't applied to the blank's cells, or to those of the check against measurements. In trials with P alone, no chain of bonds joined the silica to the hafnia in 3 of 16 cells. The shift of such a cell is that of two separate faces with the oxide between them, and not of a bonded gate stack.", "check_against_measurements": "This method missed its check: for six elements, differences between mean shifts were 0.32 V off, where 0.25 was allowed and predicting no change gives 0.44. That supports a large change's direction, and not its size. The other quantities are unchecked. No measured shift was compared for Nb. No measured shift was compared for P.", "limits": "There is no silicon channel, gate metal or fixed charge, and the layer was put at the interface by hand. The potentials have no explicit long-range electrostatics. PET-MAD's energies favour large dipoles more than r²SCAN's do, so it probably exaggerates differences between layers. The slab's free faces can set its gap. The melt's height is fixed by an assumed volume for each oxide, which the added thickness mostly repeats.", "zero_of_the_shifts": "The blank only adds HfO₂ to HfO₂, which should shift nothing, yet its vacuum step lies 0.26 ± 0.05 V from that of the stack with no layer, for an unknown cause. So the zero of these shifts is unsure by about that much, and those from the blank were mostly more negative than the measured ones.", "threshold_shift_of_all_cells_V": {"mean": -0.595, "standard_error": 0.086, "cells": 114, "mean_from_the_stack_with_no_layer": -0.318}, "r2SCAN": {"vacuum_step_hafnia_less_silica_eV": -0.627, "slab_gap_eV": 2.477, "highest_filled_state_shares": {"O": 0.94, "Si": 0.0, "Hf": 0.06, "P": 0.0, "Nb": 0.0}, "lowest_empty_state_shares": {"O": 0.31, "Si": 0.01, "Hf": 0.05, "P": 0.0, "Nb": 0.62}, "threshold_shift_V": -0.121, "largest_force_left_eV_per_angstrom": 0.235, "dopants": {"Nb": {"effective_coordination_number": 4.14, "oxygen_bond_angstrom": 1.886, "share_of_its_oxygens_on_Si": 0.22, "share_of_its_oxygens_on_Hf": 0.78}, "P": {"effective_coordination_number": 3.93, "oxygen_bond_angstrom": 1.534, "share_of_its_oxygens_on_Si": 0.13, "share_of_its_oxygens_on_Hf": 0.78}}, "strongest_Bragg_peak_of_the_outermost": {"Hf": 1.0, "Si": 0.64}, "fewest_bonds_to_cut_to_part_the_films": 6, "Si_O_Si_bridges": 43, "oxygens_on_one_Si": 9, "O_O_bonds": 0}, "structure_from_the_learned_potentials": {"cell_angstrom": [10.5, 10.5, 30.0], "elements": "O Si Si O Si Si O O O O O O O O Si Si O Si O O Si O Si O O O O O O O O O Si Si Si Si O Si O O O O O O O O O Si Si Si O O Si O Si Si Si O O Si O Si O O O O O O O O Si O O O O Hf O Hf Hf O O Hf O O Hf O O O O O O O O O Hf O O O O Hf Hf O Hf Hf Hf O O Hf O Hf O O Hf Hf Hf O Hf O Hf Hf O Hf O O O O O O O O O O O O Hf O O Hf O O Hf Hf O O O P O O O O P O O O O O O Nb Nb O P O P O P O O O O P O O", "tags": "0011110101001001111010101000011110000011100111111000010001011110000010012121122121112112222211121212122112222122222112121111111221211112222112121111111111111111111111111111", "positions_angstrom": [[3.792, 8.636, 7.631], [7.759, 6.128, 5.898], [9.554, 1.167, 9.403], [6.447, 8.363, 12.176], [10.314, 8.831, 8.852], [3.244, 10.461, 11.881], [2.529, 9.743, 5.702], [4.099, 5.048, 9.79], [0.84, 8.974, 7.505], [9.59, 7.392, 8.866], [9.82, 1.981, 8.034], [0.315, 0.647, 6.014], [0.456, 8.88, 10.366], [5.934, 2.507, 5.608], [5.158, 8.145, 8.372], [5.709, 9.178, 13.382], [8.012, 3.959, 12.081], [3.173, 1.118, 9.091], [3.481, 1.487, 12.334], [5.305, 6.587, 7.99], [0.357, 10.04, 11.505], [7.894, 6.068, 7.509], [5.315, 4.59, 10.751], [7.062, 10.428, 5.562], [6.424, 3.624, 10.046], [6.581, 5.103, 5.45], [7.075, 1.338, 7.76], [5.059, 8.904, 5.324], [7.426, 7.683, 5.489], [5.05, 8.156, 9.983], [4.255, 9.576, 12.765], [6.299, 0.493, 10.349], [8.019, 3.678, 10.468], [0.003, 4.905, 6.037], [1.467, 10.311, 6.787], [2.9, 5.617, 5.831], [6.392, 8.9, 7.63], [5.436, 4.038, 5.915], [4.46, 3.761, 11.837], [4.202, 6.956, 12.361], [8.546, 2.2, 10.154], [0.161, 3.307, 5.884], [8.515, 2.015, 5.711], [6.148, 5.938, 11.1], [1.742, 10.037, 12.312], [0.134, 0.91, 10.628], [2.878, 2.485, 9.957], [7.131, 0.943, 15.04], [6.072, 1.093, 8.977], [7.073, 1.446, 6.141], [10.377, 5.223, 7.636], [4.625, 1.343, 8.339], [3.629, 8.592, 5.995], [8.79, 4.894, 9.728], [6.535, 8.962, 5.991], [9.963, 1.967, 6.414], [4.356, 5.309, 8.255], [2.513, 5.085, 13.955], [9.2, 5.596, 5.316], [3.154, 2.83, 11.532], [3.259, 10.436, 10.225], [5.43, 7.39, 11.369], [9.282, 10.126, 8.863], [1.372, 5.433, 5.363], [4.016, 4.548, 5.244], [2.956, 5.472, 7.456], [5.168, 4.098, 7.53], [2.117, 0.875, 7.86], [1.936, 2.724, 14.476], [3.246, 7.139, 5.423], [9.157, 5.873, 8.489], [6.409, 0.022, 13.892], [4.332, 7.559, 24.756], [9.939, 1.651, 18.665], [0.835, 10.373, 24.711], [2.866, 5.815, 20.572], [2.031, 4.336, 19.742], [0.834, 3.753, 23.221], [4.335, 9.005, 23.234], [1.007, 6.494, 20.991], [6.086, 5.168, 22.74], [1.242, 2.768, 18.989], [7.375, 3.557, 21.018], [5.022, 7.799, 17.767], [4.333, 3.752, 23.223], [4.83, 6.869, 20.361], [9.856, 4.02, 19.838], [6.086, 10.418, 22.75], [0.833, 5.118, 24.696], [7.832, 10.372, 24.71], [7.836, 5.12, 24.696], [2.584, 5.167, 22.74], [6.312, 1.885, 19.101], [10.263, 8.322, 17.173], [2.728, 0.277, 20.434], [7.831, 2.315, 24.752], [4.269, 10.172, 18.738], [7.831, 7.559, 24.755], [9.075, 9.12, 19.24], [6.083, 6.415, 24.326], [4.219, 6.092, 14.149], [4.332, 2.313, 24.754], [0.834, 9.006, 23.236], [1.219, 9.636, 16.909], [8.377, 2.717, 19.314], [2.585, 2.638, 22.939], [9.584, 7.892, 22.945], [7.834, 9.006, 23.235], [9.583, 10.418, 22.755], [6.176, 5.351, 20.693], [6.083, 7.892, 22.943], [2.583, 10.419, 22.752], [9.583, 6.413, 24.326], [9.582, 1.171, 24.335], [2.583, 6.414, 24.326], [3.923, 9.112, 21.054], [9.701, 5.851, 20.612], [0.834, 2.315, 24.751], [10.139, 0.138, 20.245], [6.083, 1.167, 24.333], [6.509, 9.687, 20.292], [7.334, 7.225, 15.551], [3.552, 1.791, 16.09], [6.622, 5.457, 16.311], [1.124, 1.583, 20.689], [6.317, 0.817, 16.399], [0.943, 9.459, 21.178], [9.583, 2.64, 22.941], [4.338, 10.371, 24.708], [7.826, 6.435, 21.0], [4.335, 5.118, 24.697], [8.37, 1.134, 20.672], [8.318, 5.801, 14.477], [1.286, 10.178, 18.769], [6.258, 1.275, 21.017], [9.584, 5.167, 22.739], [6.082, 2.639, 22.94], [7.832, 3.754, 23.222], [2.584, 7.893, 22.944], [4.373, 4.403, 21.149], [4.819, 1.525, 17.747], [2.584, 1.169, 24.334], [4.335, 1.296, 21.112], [0.834, 7.559, 24.755], [2.823, 8.494, 16.73], [2.097, 2.216, 15.979], [5.635, 7.967, 14.575], [9.413, 6.649, 18.755], [7.852, 7.975, 17.319], [1.818, 3.535, 12.156], [9.155, 8.029, 18.187], [0.044, 4.291, 13.791], [3.825, 6.366, 16.102], [1.221, 0.981, 16.093], [7.34, 2.533, 14.599], [9.673, 9.887, 12.679], [8.733, 0.409, 14.873], [5.122, 8.722, 19.651], [7.522, 4.267, 13.862], [3.026, 1.826, 18.803], [9.464, 9.662, 14.247], [7.83, 3.577, 17.48], [6.511, 4.362, 17.401], [1.601, 3.28, 16.936], [3.627, 7.296, 17.326], [5.78, 4.918, 13.823], [8.48, 8.498, 14.437], [6.329, 5.084, 18.725], [0.288, 9.436, 14.889], [1.462, 3.988, 13.633], [5.316, 3.473, 17.108], [2.896, 6.675, 18.497]]}, "structure_after_r2SCAN": {"cell_angstrom": [10.5, 10.5, 30.0], "elements": "O Si Si O Si Si O O O O O O O O Si Si O Si O O Si O Si O O O O O O O O O Si Si Si Si O Si O O O O O O O O O Si Si Si O O Si O Si Si Si O O Si O Si O O O O O O O O Si O O O O Hf O Hf Hf O O Hf O O Hf O O O O O O O O O Hf O O O O Hf Hf O Hf Hf Hf O O Hf O Hf O O Hf Hf Hf O Hf O Hf Hf O Hf O O O O O O O O O O O O Hf O O Hf O O Hf Hf O O O P O O O O P O O O O O O Nb Nb O P O P O P O O O O P O O", "tags": "0011110101001001111010101000011110000011100111111000010001011110000010012121122121112112222211121212122112222122222112121111111221211112222112121111111111111111111111111111", "positions_angstrom": [[3.792, 8.636, 7.631], [7.759, 6.128, 5.898], [9.628, 1.168, 9.426], [6.652, 8.457, 12.026], [10.332, 8.82, 8.844], [3.371, 10.493, 11.833], [2.529, 9.743, 5.702], [4.147, 5.054, 9.793], [0.84, 8.974, 7.505], [9.577, 7.4, 8.852], [9.82, 1.981, 8.034], [0.315, 0.647, 6.014], [0.581, 8.841, 10.292], [5.934, 2.507, 5.608], [5.158, 8.145, 8.372], [5.971, 9.321, 13.238], [8.088, 4.063, 12.075], [3.175, 1.152, 9.081], [3.449, 1.533, 12.279], [5.305, 6.587, 7.99], [0.528, 9.993, 11.431], [7.894, 6.068, 7.509], [5.408, 4.619, 10.72], [7.062, 10.428, 5.562], [6.514, 3.642, 10.022], [6.581, 5.103, 5.45], [7.075, 1.338, 7.76], [5.059, 8.904, 5.324], [7.426, 7.683, 5.489], [5.12, 8.238, 9.955], [4.485, 9.721, 12.689], [6.336, 0.56, 10.364], [8.094, 3.683, 10.498], [0.003, 4.905, 6.037], [1.467, 10.311, 6.787], [2.9, 5.617, 5.831], [6.392, 8.9, 7.63], [5.436, 4.038, 5.915], [4.578, 3.754, 11.798], [4.341, 7.121, 12.256], [8.66, 2.205, 10.219], [0.161, 3.307, 5.884], [8.515, 2.015, 5.711], [6.234, 5.991, 11.006], [1.909, 9.939, 12.246], [0.289, 0.882, 10.57], [2.896, 2.531, 9.924], [7.485, 1.123, 14.766], [6.072, 1.107, 8.979], [7.073, 1.446, 6.141], [10.377, 5.223, 7.636], [4.625, 1.343, 8.339], [3.629, 8.592, 5.995], [8.845, 4.887, 9.717], [6.535, 8.962, 5.991], [9.963, 1.967, 6.414], [4.356, 5.309, 8.255], [2.624, 5.415, 13.824], [9.2, 5.596, 5.316], [3.216, 2.901, 11.491], [3.33, 10.465, 10.181], [5.595, 7.473, 11.298], [9.316, 10.128, 8.9], [1.372, 5.433, 5.363], [4.016, 4.548, 5.244], [2.956, 5.472, 7.456], [5.168, 4.098, 7.53], [2.117, 0.875, 7.86], [2.573, 3.03, 14.349], [3.246, 7.139, 5.423], [9.157, 5.873, 8.489], [6.723, 0.172, 13.658], [5.284, 7.615, 24.455], [10.802, 1.68, 18.418], [1.787, 10.429, 24.41], [3.81, 5.914, 20.324], [3.008, 4.52, 19.334], [1.786, 3.809, 22.92], [5.287, 9.061, 22.933], [1.939, 6.54, 20.764], [7.038, 5.224, 22.438], [2.068, 2.896, 18.82], [8.306, 3.644, 20.703], [5.891, 7.884, 17.167], [5.285, 3.808, 22.922], [5.814, 6.933, 20.018], [10.787, 4.035, 19.589], [7.038, 10.474, 22.448], [1.785, 5.174, 24.395], [8.784, 10.428, 24.409], [8.788, 5.176, 24.395], [3.536, 5.223, 22.439], [7.166, 1.901, 18.825], [10.93, 8.432, 16.9], [3.583, 0.302, 20.165], [8.783, 2.371, 24.451], [5.032, 10.174, 18.405], [8.783, 7.615, 24.453], [9.926, 9.08, 19.087], [7.035, 6.471, 24.025], [4.39, 6.296, 14.034], [5.284, 2.369, 24.453], [1.786, 9.062, 22.935], [1.886, 9.738, 16.597], [9.249, 2.735, 19.041], [3.537, 2.694, 22.638], [10.536, 7.948, 22.643], [8.786, 9.062, 22.934], [10.535, 10.474, 22.453], [7.143, 5.435, 20.404], [7.035, 7.948, 22.642], [3.535, 10.475, 22.45], [10.535, 6.469, 24.025], [10.534, 1.227, 24.034], [3.535, 6.47, 24.025], [4.836, 9.14, 20.763], [10.651, 5.895, 20.339], [1.786, 2.371, 24.45], [11.007, 0.168, 19.981], [7.035, 1.223, 24.032], [7.326, 9.747, 19.94], [7.568, 7.455, 15.578], [4.289, 2.024, 15.863], [7.386, 5.332, 15.962], [1.975, 1.632, 20.456], [6.857, 0.777, 16.189], [1.894, 9.52, 20.863], [10.535, 2.696, 22.639], [5.29, 10.427, 24.407], [8.787, 6.516, 20.722], [5.287, 5.174, 24.395], [9.226, 1.167, 20.409], [8.327, 6.261, 14.05], [2.058, 10.229, 18.435], [7.126, 1.31, 20.732], [10.536, 5.223, 22.437], [7.034, 2.695, 22.639], [8.784, 3.81, 22.92], [3.536, 7.949, 22.643], [5.32, 4.491, 20.847], [5.561, 1.6, 17.56], [3.536, 1.225, 24.033], [5.21, 1.322, 20.809], [1.786, 7.615, 24.454], [3.552, 8.632, 16.321], [2.815, 2.349, 15.767], [5.886, 8.126, 14.426], [10.382, 6.658, 18.475], [8.546, 7.889, 17.3], [1.952, 3.731, 12.114], [9.942, 8.023, 17.988], [0.322, 4.279, 13.984], [4.327, 6.321, 16.047], [2.018, 1.053, 15.741], [7.523, 2.732, 14.464], [9.843, 9.802, 12.57], [9.1, 0.709, 14.543], [5.96, 8.773, 19.312], [7.645, 4.568, 13.846], [3.804, 1.867, 18.598], [9.747, 9.842, 14.157], [8.629, 3.538, 17.211], [7.334, 4.354, 17.184], [2.247, 3.315, 16.785], [4.368, 7.508, 17.032], [5.851, 5.042, 13.722], [8.722, 8.789, 14.604], [7.306, 5.247, 18.408], [0.605, 9.693, 14.736], [1.731, 4.168, 13.626], [6.066, 3.546, 17.039], [3.826, 7.224, 18.414]]}, "notes_on_the_results": {"note": "This is one small cell. Its step scatters from cell to cell by 0.6 to 1.2 V, depending on the layer, so only the mean of many is a prediction. A state's shares are as the DFT code divides it among the atoms, and another division would give other shares. In 30 of the 114 cells in the mean, cutting 3 bonds or fewer would part the two films. The other 84 have a mean shift of −0.62 ± 0.10 V."}, "run_times": ["melt and quench of 2 cells with the learned potential PET-MAD, 64 runs (172 atoms): 2,128 to 6,033 s each on 4 vCPUs (AMD EPYC, Intel Xeon).", "r²SCAN relaxation, 127 runs (172 atoms): 105 to 955 s each on 16 vCPUs (AMD EPYC, Intel Xeon).", "HSE06 single point, 3 runs (172 atoms): 422 to 523 s each on 16 vCPUs (AMD EPYC, Intel Xeon)."]}